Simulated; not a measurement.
{"formula": "Mg2InVO6", "space_group": "R3", "property": "electronic permittivity and Born charges", "method": {"name": "HSE06 perturbation theory, with the ions held, on the structure from r²SCAN", "program": "dft", "known_error": "In our tests of HSE06 on 19 crystals without moments, the electronic permittivity was typically 2% from the measured one, and at worst 35% too low."}, "notes": ["The indices and the reflectance, at normal incidence, hold well below the gap and above the vibrations, and the polarisability is by Clausius and Mossotti's relation. A single permittivity is a mean over directions, and the single index and the reflectance follow from the mean electronic permittivity. The principal indices are listed lowest first, and the birefringence is their spread.", "Tensors have x along a and y in the plane of a and b, and a Born tensor is that of the atom at its site's listed position, with a row for each direction of the field. An element's sites are numbered in the structure's order.", "The structure's stability wasn't tested in HSE06.", "The remaining notes are on the crystal's structure and ground state.", "In our tests on thirteen oxides of pentavalent V, the gap in r²SCAN was from 13% narrower than the measured one to 30% wider, and more often wider."], "values": {"electronic_permittivity": 4.58, "refractive_index": 2.14, "principal_refractive_indices": [2.1, 2.16, 2.16], "birefringence": 0.061, "reflectance_below_the_gap": 0.132, "electronic_polarisability_Å3_per_formula_unit": 13.8, "electronic_permittivity_tensor": [[4.67, 0, 0], [0, 4.67, 0], [0, 0, 4.41]], "born_charges_e": [{"site": "Mg1", "mean": 2.23, "tensor": [[2.08, 0.48, 0], [-0.48, 2.08, 0], [0, 0, 2.54]]}, {"site": "Mg2", "mean": 2.07, "tensor": [[2.38, -0.25, 0], [0.25, 2.38, 0], [0, 0, 1.43]]}, {"site": "In", "mean": 3.84, "tensor": [[3.83, -0.78, 0], [0.78, 3.83, 0], [0, 0, 3.87]]}, {"site": "V", "mean": 5.78, "tensor": [[6.18, 0.76, 0], [-0.76, 6.18, 0], [0, 0, 4.97]]}, {"site": "O1", "mean": -2.4, "tensor": [[-2.37, -1.16, 0.71], [-1.07, -2.79, 0.92], [0.83, 1.11, -2.05]]}, {"site": "O2", "mean": -2.24, "tensor": [[-1.93, 0.35, 0.18], [0.4, -2.57, -0.87], [0.13, -0.82, -2.22]]}]}, "structure": {"cell": {"a": 5.16, "c": 13.819}, "sites": [["Mg", "3a", 0, 0, 0], ["Mg", "3a", 0, 0, 0.4955], ["In", "3a", 0, 0, 0.7158], ["V", "3a", 0, 0, 0.2069], ["O", "9b", 0.0104, 0.3711, 0.9304], ["O", "9b", 0.0117, 0.7209, 0.1054]], "relaxed_in": "r²SCAN", "starting_structure": "a calculated one from the Alexandria database"}, "ground_state": {"method": "r²SCAN", "program": "dft", "energy_above_hull_meV_per_atom": 102, "magnetic_order": "none"}, "run_times": {"this_property": ["HSE06 single point (10 atoms, 50 k-points): 20 s on 16 vCPUs (Intel Xeon).", "HSE06 DFPT permittivity and Born charges with their ground state (10 atoms, 50 k-points, further k-points of its own for the field's response): 21 s on 16 vCPUs (AMD EPYC).", "Together these used 11 vCPU-minutes."]}}